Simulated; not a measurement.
{"formula": "MgHg2Se3", "space_group": "Imm2", "property": "point defect", "of": {"defect": "La on Hg's site"}, "method": {"name": "r²SCAN+rVV10 supercell at one k-point, searched from several starting structures in PBEsol, corrected for its size, and set against HSE06's band edges", "program": "VASP 6.6.1, with our DFT code for the band edges and the permittivity, and pydefect 0.10.1 for the correction"}, "notes": ["Charges from +1 to −1 were calculated, in a supercell of 48 atoms whose images lie 10.5 Å apart. There, at one mean-value k-point, away from Γ, VASP relaxed eleven defect structures with PBEsol, and then, with r²SCAN+rVV10, the best at each charge that the defect held. A relaxation stops, often at its first step in the second functional, once it is predicted to gain under 4 meV more in the first or 8 meV in the second, and that gain is counted. One that runs out of steps may have up to 50 meV left. The size correction (after Kumagai and Oba) uses a static permittivity of 14.3 to 16.9 by axis, from our DFT code's perturbation theory with r²SCAN. That functional gives this crystal a direct gap of only 0.53 eV, so the permittivity is a rough one, from a coarse k-mesh that avoids the points of high symmetry.", "Only the nearest neighbours are listed, so longer bonds may be left out."], "caution": "Some of these results are doubtful; see the notes after them.", "values": {"host_band_gap_eV": 0.97, "stable_charges": [1, 0], "transition_levels": [{"charges": "+1/0", "above_valence_band_eV": 0.96, "below_conduction_band_eV": 0.01, "kind": "shallow donor"}], "formation_energy_with_fermi_level_at_valence_band_top_eV": {"+1": 0.49, "0": 1.45}, "formation_energy_with_fermi_level_in_mid_gap_eV": 0.97, "growth_for_these_energies": {"favours_the_defect": "most", "chemical_potentials_from_elements_at_0_K_eV": {"La": -5.13, "Hg": 0.0}, "in_equilibrium_with": ["the phases into which the crystal would decompose, in its place", "elemental Hg", "solid HgSe from the Materials Project", "solid La₁₀Se₁₉ from the Materials Project"]}}, "structure": {"cell": {"a": 4.314, "b": 12.865, "c": 6.041}, "sites": [["Mg", "2a", 0, 0, 0], ["Hg", "4d", 0, 0.3343, 0.0058], ["Se", "2b", 0, 0.5, 0.2712], ["Se", "4d", 0, 0.1619, 0.2479]], "relaxed_in": "r²SCAN+rVV10", "starting_structure": "a calculated one from the Alexandria database"}, "ground_state": {"method": "r²SCAN+rVV10", "program": "our DFT code", "energy_above_hull_meV_per_atom": 36, "magnetic_order": "none"}, "notes_on_the_results": {"notes": ["Aligned by the mean electrostatic potential, HSE06's valence-band top lies 0.26 eV below r²SCAN+rVV10's, and its conduction-band bottom 0.23 eV above r²SCAN+rVV10's, whose gap is 0.48 eV with the supercell's settings. These values leave out spin–orbit coupling, which narrows the ground state's gap by 0.08 eV. Unless it is said below, a deep level stays put while those edges move, so its depth changes by that edge's shift.", "The level (+1/0) is shallow: no deeper state of its electron was found by a search that began in PBEsol, and a hydrogen-like model with a calculated band mass of 0.091 free-electron masses binds it by under 0.01 eV.", "At a charge of +1, it has 4 Se at 2.86 Å, where Hg had 4 Se at 2.66 Å.", "These energies put the crystal 36 meV per atom above its competing phases of other formulas, so it is taken as level with them, which narrows the chemical potentials' range or fixes them.", "Where La has a partly filled d or f shell, its levels are less sure, since r²SCAN misplaces such a shell. At a charge of −1 the extra electrons spread widely from each of the search's usual starting structures that settled in PBEsol, whose conduction band lies too low. So four distorted starting structures were relaxed again at a k-point where that band lies 0.49 eV higher. The lowest structure that kept those electrons localised was relaxed in r²SCAN+rVV10 at the usual k-point, and kept them there too.", "With the Fermi level at the valence-band top, the formation energy is 4.00 eV at a charge of −1. By these runs that charge is never stable, and in a larger cell the defect may not keep it.", "The remaining notes are on the crystal's structure and ground state.", "In r²SCAN+rVV10, a gap as narrow as this crystal's is often half the real one, or less."], "on_the_method": {"known_error": "Twenty donors' levels were 0.15 eV from measured ones on average, but the seven deeper than 0.1 eV were 0.4 off and the worst 1.4; formation energies were 0.5 eV off for Schottky and Frenkel pairs, nearly all in halides, and a like calculation of neutral oxygen vacancies was 0.8 eV off."}}, "run_times": {"this_property": ["Our DFT code, r²SCAN single point, 2 runs (6 atoms): 7 s (72 k-points) and 12 s (240 k-points) on 4 vCPUs (Intel Xeon 6975P-C).", "Our DFT code, r²SCAN single point with band energies, 2 runs (6 atoms, 135 k-points): 13 s (bands at 4 k-points) and 34 s (bands at 136 k-points) on 4 vCPUs.", "Our DFT code, HSE06 single point (6 atoms, 135 k-points): 59 s on 16 vCPUs (AMD EPYC).", "Our DFT code, r²SCAN single point with band energies (6 atoms, 135 k-points, bands at 4 k-points): 7 s on 4 vCPUs (AMD EPYC).", "Our DFT code, r²SCAN DFPT permittivity and Born charges with their ground state (6 atoms, 48 k-points): 3.3 min on 4 vCPUs (Intel Xeon 6975P-C).", "Our DFT code, r²SCAN DFPT Γ-point phonons with their ground state (6 atoms, 48 k-points): 7.2 min on 4 vCPUs (AMD EPYC).", "pydefect, finite-size charge corrections, 11 runs: 2 to 3 s each on 4 vCPUs (AMD EPYC), summing to 29 s.", "Its runs, timed or not, include those on the perfect crystal, and any on an element, but not those behind its hull of competing phases."]}}